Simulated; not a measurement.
{"formula": "Y3Rh3Ga", "space_group": "Cmcm", "property": "plasma frequency and Fermi velocity", "method": {"name": "r²SCAN", "program": "The DFT code and BoltzTraP2 26.3.1", "known_error": "In our tests on 28 metals, its plasma frequencies missed the measured ones by 13% in the median and were mostly too high, most of all in the magnets Fe and FeSn, at 1.7 and 2.6 times the measured."}, "notes": ["BoltzTraP2 interpolated the bands from 2354 irreducible k-points. The sums over the Fermi surface are at 300 K, without spin–orbit coupling. The plasma frequency is Drude's, unscreened. All electrons are taken to have one mean free path λ, which isn't calculated. Correlations that make electrons heavier are left out."], "values": {"plasma_frequency_eV": 2.99, "rms_fermi_velocity_1e5_m_per_s": 3.52, "resistivity_times_mean_free_path_1e-16_ohm_m2": 21.3, "lowest_plasma_frequency_eV": 2.17, "highest_plasma_frequency_eV": 4.09, "resistivity_times_mean_free_path_along_best_axis_1e-16_ohm_m2": 12.8, "resistivity_times_mean_free_path_along_worst_axis_1e-16_ohm_m2": 35.7}, "structure": {"cell": {"a": 4.077, "b": 10.281, "c": 13.618}, "sites": [["Y", "4c", 0, 0.0226, 0.25], ["Y", "8f", 0, 0.2987, 0.1056], ["Rh", "4c", 0, 0.744, 0.25], ["Rh", "8f", 0, 0.4143, 0.5875], ["Ga", "4a", 0, 0, 0]], "relaxed_in": "r²SCAN", "starting_structure": "a calculated one from the Alexandria database"}, "ground_state": {"method": "r²SCAN", "program": "dft", "energy_above_hull_meV_per_atom": 22, "magnetic_order": "none"}, "notes_on_the_results": {"notes": ["The plasma frequency is 4.09 eV along a, 2.32 along c and 2.17 along b, with a root mean square of 2.99. On their own k-mesh, these sums have 0.56 states per eV and atom at the Fermi level.", "The resistivity times λ is 12.8 × 10⁻¹⁶ Ω m² along a, 29.1 along c and 35.7 along b, with a harmonic mean of 21.3."]}, "run_times": {"this_property": ["r²SCAN single point with band energies, 11 runs (14 atoms, 160 k-points): from 13 s (bands at 60 k-points) to 48 s (bands at 947 k-points) on 16 vCPUs (AMD EPYC), summing to 5.7 min.", "BoltzTraP2, band interpolation and Boltzmann transport, 5 runs (14 atoms): from 3 s (9 bands, 60 irreducible k-points) to 49 s (10 bands, 2,354 irreducible k-points) on 4 vCPUs (AMD EPYC), summing to 68 s.", "Together these used 96 vCPU-minutes."]}}